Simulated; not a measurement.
{"formula": "C4H5AgN4S2", "space_group": "P-1", "property": "effective masses", "method": {"name": "r²SCAN+rVV10 without spin–orbit coupling or phonons, as the bare bands' conductivity masses, averaged over each edge's carriers at 300 K", "program": "The DFT code and BoltzTraP2 26.3.1"}, "notes": ["A carrier's mass is the harmonic mean over directions.", "The distance to the next band is the least at one k-point, among the states within 0.1 eV of the edge.", "Coordinates of k are in the reciprocal axes of the conventional cell.", "The remaining notes are on the crystal's structure and ground state.", "r²SCAN+rVV10 puts Cu's and Ag's filled d levels too high, so such a compound's gap is typically 0.6 to 1.1 eV too narrow, and can close."], "caution": "Some of these results are doubtful; see the notes after them.", "values": {"electron_mass_mₑ": 3.2, "electron_masses_by_direction_mₑ": {"at 10° from a": 1.8, "at 20° from [1−11]": 3.2, "at 23° from [011]": 16}, "electron_density_of_states_mass_mₑ": 5.2, "effective_density_of_conduction_states_at_300_K_per_cm3": 3e+20, "conduction_bottom_at": "near k = (0.52, 0.25, −0.37)", "distance_to_the_next_conduction_band_eV": 0.32, "hole_mass_mₑ": 5.5, "hole_masses_by_direction_mₑ": {"at 14° from a": 2.7, "at 15° from the normal to the ac plane": 7.0, "at 8° from c": 24}, "hole_density_of_states_mass_mₑ": 6.3, "effective_density_of_valence_states_at_300_K_per_cm3": 4e+20, "valence_top_at": "near k = (0.48, 0.56, 0.2)", "distance_to_the_next_valence_band_eV": 0.23}, "structure": {"cell": {"a": 7.574, "b": 7.357, "c": 7.813, "alpha": 80.87, "beta": 83.92, "gamma": 65.53}, "sites": [["Ag", "2i", 0.0693, 0.4032, 0.3428], ["C", "2i", 0.1867, 0.7992, 0.3857], ["C", "2i", 0.2102, 0.9771, 0.0893], ["C", "2i", 0.2555, 0.4715, 0.9644], ["C", "2i", 0.4505, 0.8555, 0.3256], ["N", "2i", 0.1803, 0.549, 0.8321], ["N", "2i", 0.2805, 0.8819, 0.2602], ["N", "2i", 0.3077, 0.7244, 0.5165], ["N", "2i", 0.471, 0.7597, 0.4823], ["H", "2i", 0.0683, 0.1005, 0.1019], ["H", "2i", 0.2024, 0.8659, 0.0169], ["H", "2i", 0.2807, 0.6555, 0.6354], ["H", "2i", 0.3118, 1.0373, 0.0235], ["H", "2i", 0.4468, 0.0903, 0.7445], ["S", "2i", 0.0369, 0.199, 0.626], ["S", "2i", 0.3646, 0.3664, 0.1462]], "relaxed_in": "r²SCAN+rVV10", "starting_structure": "a measured one from the Crystallography Open Database"}, "ground_state": {"method": "r²SCAN+rVV10", "program": "dft", "energy_above_hull_meV_per_atom": 205, "magnetic_order": "none"}, "notes_on_the_results": {"notes": ["The remaining notes are on the crystal's structure and ground state.", "The crystal's relaxation moved far from the starting structure.", "Its volume ends 8% smaller and its cell's c ends 7% shorter than in the measured structure from which it began. The calculation leaves out thermal and zero-point expansion."], "on_the_method": {"known_error": "We have no test on bands as narrow as its electrons' and holes', whose masses depend strongly on the functional, and whose real carriers often hop as small polarons."}}, "run_times": {"this_property": ["r²SCAN+rVV10 single point with band energies, 5 runs (32 atoms, 3×3×3 k-mesh): from 7 s (bands at 2 k-points) to 38 s (bands at 320 k-points) on 16 vCPUs (AMD EPYC), summing to 1.8 min.", "BoltzTraP2, band interpolation and Boltzmann transport (32 atoms, 5 bands, 325 irreducible k-points): 3 s on 4 vCPUs (AMD EPYC).", "Together these used 29 vCPU-minutes."]}}